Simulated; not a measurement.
{"formula": "BaZnAsF", "space_group": "P4/nmm", "property": "lattice thermal conductivity", "of": {"temperature_K": 600}, "method": {"name": "the phonons' Boltzmann equation with three-phonon, four-phonon and isotope scattering, and wave-like tunnelling between branches, on forces from r²SCAN", "program": "The DFT code, phono3py 4.13 and FourPhonon 1.3, with our own scripts for the force constants", "known_error": "In our tests near 300 K, some in PBEsol, crystals that were too anharmonic for this method or had imaginary modes came out at 0.3 to 4 times the measured value."}, "notes": ["The crystal is taken as perfectly ordered, and any mixing of its elements on one kind of site, as in a solid solution, would usually lower the conductivity, and greatly if their masses differ widely.", "Wavevectors q are in the reciprocal axes of the conventional cell."], "caution": "Some of these results are doubtful; see the notes after them.", "structure": {"origin_choice": 2, "cell": {"a": 4.234, "c": 9.566}, "sites": [["Ba", "2c", 0.25, 0.25, 0.3366], ["Zn", "2a", 0.75, 0.25, 0], ["As", "2c", 0.25, 0.25, 0.8455], ["F", "2b", 0.75, 0.25, 0.5]], "relaxed_in": "r²SCAN", "starting_structure": "a calculated one from the Materials Project"}, "values": {"conductivity_W_per_m_K": null}, "ground_state": {"method": "r²SCAN", "program": "dft", "energy_above_hull_meV_per_atom": 0, "magnetic_order": "none"}, "notes_on_the_results": {"notes": ["The conductivity isn't settled, since in displacements as large as thermal motion's at 600 K the cubic forces are 32.5% of the harmonic ones, and we trust force constants of the lattice at rest only up to 30%. Its phonons' widths are on average 5.4% of their frequencies. The fitted force constants give no imaginary phonon.", "The solution itself came to 2.02 W/(m K), as a mean over directions. That and the figures below may be far off, and count as no values. In our tests, crystals that were too anharmonic mostly came out at 0.4 to 0.9 times their measured conductivities, but CuI at 4 times. The force constants were fitted to the forces in 90 randomly displaced supercells, with Born charges found by perturbation theory with r²SCAN.", "By direction, the solution came to 2.25 W/(m K) in the plane of a and b, and 1.56 along c.", "The heat capacity is 1.91 MJ/(m³ K). In displacements as large as classical thermal motion's, the cubic forces are 32% of the harmonic ones. The strongest bonds set that figure, which says little of a loosely held atom. Over all the modes, most of which carry little heat, the phonons' widths are on average 5.4% of their frequencies. Four-phonon collisions make 13% of the scattering of those that carry the heat.", "Half of the heat is carried by phonons below 50 cm⁻¹, and nine tenths below 108, in a spectrum that reaches 353. Half is carried by free paths of over 11 nm, in modes that hold 1.7% of the heat capacity. Half is carried by phonons that are faster than 2.0 km/s, and half by those that live longer than 4.8 ps. These medians follow whichever modes still carry the heat, so more scattering can raise them.", "By frequency, in steps of 25 cm⁻¹ from zero, the shares of the heat are 17, 32, 26, 13, 3, 1, 1, 1 and 2%, with 4% above 225. By branch, counted from the lowest at each wavevector, the first 6 carry 23, 18, 28, 5, 5 and 4%, and the other 18 together 18%.", "These are the 8 modes with the largest shares of the heat on this mesh of 1,183 wavevectors, each with its number of equivalent wavevectors, its frequency, speed and lifetime, and their joint share: branch 3 at q = (1/13, 0, 0), ×4, 26 cm⁻¹, 4.3 km/s, 33 ps, 5.4%; branch 3 at q = (0, 0, 1/7), ×2, 18 cm⁻¹, 3.6 km/s, 120 ps, 5.1%; branch 1 at q = (1/13, 0, 1/7), ×8, 16 cm⁻¹, 2.0 km/s, 45 ps, 2.6%; branch 3 at q = (1/13, 0, 1/7), ×8, 33 cm⁻¹, 4.1 km/s, 10 ps, 2.4%; branch 1 at q = (1/13, 0, 0), ×4, 12 cm⁻¹, 2.0 km/s, 54 ps, 2.0%; branch 3 at q = (1/13, 1/13, 0), ×4, 34 cm⁻¹, 3.9 km/s, 16 ps, 1.8%; branch 2 at q = (1/13, 1/13, 1/7), ×8, 25 cm⁻¹, 2.5 km/s, 17 ps, 1.4%; branch 3 at q = (1/13, 1/13, 1/7), ×8, 39 cm⁻¹, 3.8 km/s, 6.8 ps, 1.3%. The modes nearest Γ also stand for the longer waves that the mesh misses, so their shares, and those of the lowest frequencies, depend on the mesh.", "It would be 15% higher without four-phonon scattering, the same with one isotope of each element, and 1% lower by relaxation times, which treat every collision as resisting the flow. Tunnelling between modes gives 9% of it, or 0.18 W/(m K), which is left out of the shares of the heat above. Our own correction for the longest sound waves, which phono3py's mesh samples poorly, gives 10% of the conductivity. In grains of 100 nm, whose walls scatter every phonon, it is 1.62 W/(m K), or 80% as much. Of the heat in those grains, tunnelling aside, half is carried below 58 cm⁻¹ and nine tenths below 127, and the lowest three branches carry 61%. With the bulk crystal's tunnelling, the conductivity within such a grain is 1.87 W/(m K) along a, 1.87 along b and 1.12 along c. Tunnelling isn't calculated again for the mean values without four-phonon scattering, with one isotope of each element and in grains, but is held at 0.18 W/(m K).", "By the fitted force constants, the lowest optical mode at Γ is 65 cm⁻¹, moving the atoms mostly perpendicular to c, with 53% of its kinetic energy on As, 25% on Ba and 22% on Zn; and the lowest mode of the waves that double the cell, at Z, is 37 cm⁻¹, moving the atoms mostly perpendicular to c, with 71% of its kinetic energy on Ba and 16% on As. Under 40 cm⁻¹ the fit can be off by tens of cm⁻¹, and can hide a weak instability.", "At 600 K its phonons are strongly damped. Heat then also shifts their frequencies, which is left out, and can change the value by a third or more.", "A separate calculation of its harmonic spectrum, by frozen waves, found no imaginary mode at its own wavevectors.", "The remaining notes are on the crystal's structure and ground state.", "At its size, the gap in r²SCAN is typically 20 to 40% too narrow, by our tests, and can be under half the real one."]}, "run_times": {"this_property": ["Drawing of randomly displaced supercells: 1 s on 4 vCPUs (AMD EPYC).", "r²SCAN single point, 52 runs: from 8 s (40 atoms, 2×2×2 k-mesh) to 24 s (40 atoms, 3×3×3 k-mesh) on 16 vCPUs (AMD EPYC), summing to 9.6 min.", "r²SCAN single point, 42 runs: from 13 s (24 atoms, 12 k-points) to 25 s (32 atoms, 12 k-points) on 4 vCPUs (AMD EPYC), summing to 14 min.", "r²SCAN DFPT permittivity and Born charges with their ground state (8 atoms, 256 k-points, further k-points of its own for the field's response): 53 s on 16 vCPUs (AMD EPYC).", "phono3py and FourPhonon, phonon Boltzmann transport with three-phonon scattering and randomly sampled four-phonon processes, after a fit of force constants to given forces (8 atoms, 1,183 three-phonon q-points): 92 s on 16 vCPUs (AMD EPYC).", "Together these used 4.1 vCPU-hours."]}}